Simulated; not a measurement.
{"material": "amorphous SiO₂/largely crystalline HfO₂ with an oxide layer of 75% Ga and 25% Sc", "family": "dipole layers between amorphous silica and largely crystalline hafnia", "design": {"dopant": "Sc", "codopant": "Ga", "share": 75}, "added_cations_1e14_per_cm2": {"Ga": 5.44, "Sc": 1.81}, "method": "Learned potentials made this structure. NEP89 quenched the two films, and PET-MAD relaxed them, and then, with every mass set to 25 u, melted the middle of the stack at 5000 K, held it at 3200 K for 4.5 ps, cooled it to 1400 K in 9 ps and then to 100 K, and relaxed it. r²SCAN at 500 eV (PAW, Γ point, dipole correction) then relaxed it for up to 12 steps, towards 0.12 eV/Å. Atoms tagged 0 stayed where the potentials put them, and those tagged 2 moved as one body. The undoped stacks' and crystalline oxides' values were calculated beforehand in the DFT code, with the same PAW files. A threshold shift is the vacuum step of a blank, which is the same stack with a layer of HfO₂, less this stack's.", "check_against_measurements": "This method missed its check: for six elements, differences between mean shifts were 0.32 V off, where 0.25 was allowed and predicting no change gives 0.44. That supports a large change's direction, and not its size. The other quantities are unchecked. No measured shift was compared for Ga. Measured with Sc alone, in other stacks: −0.05 V for a whole film of its oxide, with fixed charge taken out (Adachi et al., ECS Transactions 11(4), 157, 2007).", "limits": "There is no silicon channel, gate metal or fixed charge, and the layer was put at the interface by hand. The potentials have no explicit long-range electrostatics. PET-MAD's energies favour large dipoles more than r²SCAN's do, so it probably exaggerates differences between layers. The slab's free faces can set its gap. The melt's height is fixed by an assumed volume for each oxide, which the added thickness mostly repeats.", "note": "This is one small glass. Its step scatters from glass to glass by 0.6 to 1.2 V, depending on the layer, so only the mean of many is a prediction. A state's shares are as the DFT code divides it among the atoms, and another division would give other shares.", "zero_of_the_shifts": "The blank only adds HfO₂ to HfO₂, which should shift nothing, yet its vacuum step lies 0.26 ± 0.05 V from that of the stack with no layer, for an unknown cause. So the zero of these shifts is unsure by about that much, and those from the blank were mostly more negative than the measured ones.", "threshold_shift_of_all_cells_V": {"mean": 0.043, "standard_error": 0.068, "cells": 127, "mean_from_the_stack_with_no_layer": 0.308}, "r2SCAN": {"vacuum_step_hafnia_less_silica_eV": -2.027, "slab_gap_eV": 3.321, "highest_filled_state_shares": {"O": 0.95, "Si": 0.02, "Hf": 0.0, "Ga": 0.03, "Sc": 0.0}, "lowest_empty_state_shares": {"O": 0.45, "Si": 0.02, "Hf": 0.18, "Ga": 0.13, "Sc": 0.22}, "threshold_shift_V": 0.383, "largest_force_left_eV_per_angstrom": 0.178, "dopants": {"Ga": {"effective_coordination_number": 3.87, "oxygen_bond_angstrom": 1.864, "share_of_its_oxygens_on_Si": 0.43, "share_of_its_oxygens_on_Hf": 0.52}, "Sc": {"effective_coordination_number": 6.09, "oxygen_bond_angstrom": 2.18, "share_of_its_oxygens_on_Si": 0.25, "share_of_its_oxygens_on_Hf": 0.75}}, "Si_O_Si_bridges": 43, "oxygens_on_one_Si": 11, "O_O_bonds": 0}, "structure_from_the_learned_potentials": {"cell_angstrom": [10.5, 10.5, 28.0], "elements": "O Si Si O O Si Si O O Si O O Si O O O O O Si O O O O O O O O O Si O O Si O O O Si Si O O O Si O O O Si O O Si O O Si Si Si O Si O O O O Si O O Si Si Si O Si Si O O O O O O Hf O Hf Hf O O O O Hf Hf O Hf O O O O O O Hf Hf O O Hf Hf O O Hf O O Hf Hf O O O O Hf Hf O O Hf O O Hf O O O O O Hf O O Hf O Hf O Hf O O O O Hf O O O Hf O O O O Hf O Ga O O Ga Ga Ga O O O O O Ga Ga O Sc Sc O O O", "tags": "01110100000101101000111101010101000000001111011110100011100101011101100111221122212122111222121122112212222111121121112212121211122222121122112111111111111111111111", "positions_angstrom": [[0.079, 10.281, 7.388], [6.376, 2.133, 11.408], [8.583, 5.471, 10.779], [0.878, 3.54, 9.541], [1.404, 2.57, 7.184], [6.88, 3.83, 8.812], [5.028, 10.358, 6.752], [2.867, 2.865, 5.074], [10.083, 4.404, 7.408], [9.795, 4.608, 5.796], [2.537, 8.238, 8.156], [8.28, 4.442, 9.49], [1.362, 2.436, 5.563], [9.96, 4.808, 11.373], [4.102, 9.507, 10.644], [9.0, 10.304, 5.229], [8.758, 7.157, 10.563], [5.268, 10.115, 8.331], [1.043, 3.939, 7.984], [8.203, 4.44, 5.445], [8.693, 9.18, 8.969], [4.937, 4.125, 15.09], [9.664, 1.093, 9.592], [0.744, 9.154, 9.844], [4.459, 1.349, 6.449], [7.433, 8.182, 12.921], [0.972, 0.906, 5.172], [5.29, 7.639, 9.182], [0.024, 10.211, 5.75], [2.661, 0.835, 12.076], [4.045, 9.175, 6.219], [4.04, 10.457, 11.948], [6.815, 3.069, 7.228], [0.403, 8.743, 5.229], [2.076, 5.134, 7.589], [9.358, 0.05, 8.44], [3.682, 5.298, 7.811], [0.218, 3.483, 5.036], [10.279, 6.094, 5.346], [7.656, 1.917, 5.109], [5.047, 6.207, 9.89], [1.725, 3.442, 11.982], [6.278, 3.136, 12.672], [1.192, 1.771, 14.081], [0.621, 7.326, 5.969], [3.675, 5.503, 9.422], [4.1, 9.465, 13.273], [5.361, 9.166, 9.644], [6.733, 9.22, 10.536], [2.228, 7.192, 5.759], [0.379, 3.503, 11.072], [4.264, 2.882, 5.92], [7.805, 0.562, 5.974], [8.265, 0.832, 7.519], [9.251, 0.93, 11.133], [5.205, 1.048, 11.741], [6.268, 2.753, 9.899], [6.435, 10.212, 5.97], [4.238, 3.925, 7.177], [3.328, 4.17, 14.617], [4.31, 6.599, 7.057], [1.194, 6.784, 10.105], [3.308, 7.849, 6.768], [2.161, 2.161, 12.861], [1.121, 7.871, 8.858], [10.212, 2.107, 11.707], [7.058, 3.302, 5.657], [8.302, 8.753, 10.493], [4.938, 6.521, 11.485], [5.545, 3.432, 5.04], [0.199, 7.421, 7.554], [9.227, 9.784, 11.476], [9.893, 7.287, 19.323], [4.555, 2.146, 17.526], [4.252, 3.835, 21.438], [0.37, 3.838, 22.913], [5.808, 8.98, 18.851], [5.818, 5.547, 18.809], [5.667, 5.59, 20.956], [3.138, 5.585, 21.15], [2.812, 0.334, 22.961], [9.498, 7.703, 15.196], [6.916, 2.084, 22.539], [0.328, 5.577, 18.838], [8.389, 5.585, 21.151], [6.916, 9.083, 22.539], [9.031, 8.918, 17.581], [2.22, 9.479, 18.442], [7.762, 1.344, 11.502], [8.061, 7.333, 22.963], [5.621, 3.838, 22.911], [5.665, 2.088, 20.953], [3.21, 3.694, 17.754], [1.667, 9.082, 22.54], [7.383, 2.095, 17.256], [9.726, 3.943, 19.251], [1.666, 5.584, 22.541], [4.253, 7.335, 21.44], [2.87, 0.445, 16.135], [4.515, 5.819, 17.135], [1.666, 2.084, 22.539], [0.371, 0.338, 22.912], [6.954, 7.485, 15.807], [9.504, 3.835, 21.439], [9.503, 7.336, 21.439], [0.37, 7.339, 22.915], [0.416, 2.089, 20.955], [7.937, 10.22, 15.444], [9.788, 0.304, 19.095], [8.444, 7.105, 17.078], [6.028, 1.923, 18.8], [3.139, 9.084, 21.151], [9.807, 2.287, 16.707], [1.112, 1.693, 16.048], [8.062, 0.334, 22.962], [2.175, 5.389, 18.259], [8.647, 0.419, 17.131], [1.977, 2.107, 17.988], [2.811, 7.332, 22.963], [3.138, 2.086, 21.15], [6.979, 3.819, 19.076], [8.388, 9.085, 21.151], [0.794, 8.506, 15.385], [2.812, 3.834, 22.964], [1.02, 7.635, 17.176], [9.502, 0.336, 21.438], [4.525, 0.288, 19.306], [8.493, 3.737, 17.653], [6.985, 7.288, 18.638], [4.252, 0.336, 21.438], [5.62, 0.339, 22.912], [0.417, 5.589, 20.956], [8.388, 2.086, 21.149], [5.62, 7.338, 22.914], [0.254, 9.133, 18.784], [0.417, 9.088, 20.955], [7.085, 5.194, 16.955], [4.746, 8.992, 17.113], [6.917, 5.584, 22.54], [5.667, 9.088, 20.956], [4.412, 7.349, 19.278], [4.418, 4.027, 19.328], [8.062, 3.834, 22.963], [4.313, 9.909, 15.328], [2.409, 3.58, 15.836], [3.132, 0.57, 18.078], [0.274, 10.3, 16.15], [7.005, 0.061, 18.547], [5.422, 2.542, 14.11], [7.902, 8.632, 14.579], [0.84, 8.103, 11.363], [2.909, 8.137, 15.347], [3.503, 2.861, 13.588], [5.23, 6.649, 14.089], [9.645, 5.443, 17.174], [7.427, 5.4, 11.875], [5.764, 5.918, 15.708], [6.416, 6.706, 12.626], [1.349, 8.119, 13.104], [3.129, 7.521, 17.561], [3.361, 7.281, 13.463], [6.038, 5.222, 9.002], [2.745, 5.504, 14.024], [5.383, 0.947, 14.86]]}, "structure_after_r2SCAN": {"cell_angstrom": [10.5, 10.5, 28.0], "elements": "O Si Si O O Si Si O O Si O O Si O O O O O Si O O O O O O O O O Si O O Si O O O Si Si O O O Si O O O Si O O Si O O Si Si Si O Si O O O O Si O O Si Si Si O Si Si O O O O O O Hf O Hf Hf O O O O Hf Hf O Hf O O O O O O Hf Hf O O Hf Hf O O Hf O O Hf Hf O O O O Hf Hf O O Hf O O Hf O O O O O Hf O O Hf O Hf O Hf O O O O Hf O O O Hf O O O O Hf O Ga O O Ga Ga Ga O O O O O Ga Ga O Sc Sc O O O", "tags": "01110100000101101000111101010101000000001111011110100011100101011101100111221122212122111222121122112212222111121121112212121211122222121122112111111111111111111111", "positions_angstrom": [[0.079, 10.281, 7.388], [6.604, 1.964, 11.245], [8.679, 5.459, 10.729], [0.917, 3.54, 9.529], [1.404, 2.57, 7.184], [6.998, 3.781, 8.772], [5.028, 10.358, 6.752], [2.867, 2.865, 5.074], [10.083, 4.404, 7.408], [9.795, 4.608, 5.796], [2.537, 8.238, 8.156], [8.366, 4.42, 9.469], [1.362, 2.436, 5.563], [10.042, 4.808, 11.369], [4.102, 9.364, 10.496], [9.0, 10.304, 5.229], [8.731, 7.087, 10.381], [5.268, 10.115, 8.331], [1.043, 3.939, 7.984], [8.203, 4.44, 5.445], [8.714, 9.271, 9.177], [5.286, 4.284, 14.646], [9.763, 1.139, 9.542], [0.896, 9.421, 9.666], [4.459, 1.349, 6.449], [7.859, 8.258, 12.447], [0.972, 0.906, 5.172], [5.47, 7.586, 9.033], [0.024, 10.211, 5.75], [2.805, 0.862, 11.768], [4.045, 9.175, 6.219], [4.154, 10.454, 11.678], [6.815, 3.069, 7.228], [0.403, 8.743, 5.229], [2.076, 5.134, 7.589], [9.358, 0.05, 8.44], [3.682, 5.298, 7.811], [0.218, 3.483, 5.036], [10.279, 6.094, 5.346], [7.656, 1.917, 5.109], [5.144, 6.2, 9.785], [1.857, 3.477, 11.89], [6.6, 3.021, 12.445], [1.544, 1.698, 13.867], [0.621, 7.326, 5.969], [3.72, 5.55, 9.415], [4.336, 9.535, 13.019], [5.427, 9.095, 9.557], [6.71, 9.168, 10.547], [2.228, 7.192, 5.759], [0.458, 3.52, 11.061], [4.264, 2.882, 5.92], [7.805, 0.562, 5.974], [8.265, 0.832, 7.519], [9.456, 0.888, 11.087], [5.331, 0.995, 11.442], [6.525, 2.587, 9.763], [6.435, 10.212, 5.97], [4.238, 3.925, 7.177], [3.678, 4.26, 14.191], [4.31, 6.599, 7.057], [1.098, 7.05, 10.187], [3.308, 7.849, 6.768], [2.438, 2.178, 12.632], [1.097, 7.999, 8.837], [10.3, 2.124, 11.702], [7.058, 3.302, 5.657], [8.301, 8.685, 10.695], [5.07, 6.607, 11.366], [5.545, 3.432, 5.04], [0.199, 7.421, 7.554], [9.601, 9.726, 11.531], [10.324, 7.458, 18.87], [5.136, 2.487, 16.92], [4.782, 4.003, 20.96], [0.9, 4.005, 22.434], [6.356, 9.105, 18.39], [6.324, 5.708, 18.361], [6.197, 5.758, 20.477], [3.668, 5.752, 20.672], [3.342, 0.501, 22.482], [9.973, 7.868, 14.73], [7.445, 2.252, 22.06], [0.81, 5.801, 18.331], [8.919, 5.753, 20.672], [7.446, 9.251, 22.06], [9.387, 9.064, 17.136], [2.69, 9.484, 18.05], [7.908, 1.039, 11.438], [8.591, 7.501, 22.484], [6.151, 4.005, 22.432], [6.194, 2.255, 20.474], [3.724, 3.851, 17.325], [2.197, 9.25, 22.062], [7.866, 2.278, 16.759], [10.245, 4.144, 18.767], [2.196, 5.751, 22.062], [4.783, 7.503, 20.961], [3.357, 0.524, 15.819], [4.979, 5.925, 16.732], [2.196, 2.252, 22.06], [0.9, 0.505, 22.433], [7.455, 7.668, 15.26], [10.033, 4.003, 20.96], [10.032, 7.504, 20.96], [0.9, 7.507, 22.436], [0.946, 2.256, 20.476], [8.584, 10.44, 14.889], [10.228, 0.459, 18.655], [8.926, 7.246, 16.547], [6.489, 2.144, 18.276], [3.669, 9.252, 20.672], [10.299, 2.437, 16.356], [1.587, 1.813, 15.81], [8.592, 0.501, 22.483], [2.689, 5.58, 17.851], [9.103, 0.581, 16.689], [2.557, 2.223, 17.667], [3.341, 7.499, 22.484], [3.668, 2.254, 20.671], [7.506, 4.001, 18.6], [8.918, 9.253, 20.672], [1.257, 8.684, 15.039], [3.342, 4.002, 22.486], [1.372, 7.688, 16.809], [10.032, 0.503, 20.959], [5.011, 0.498, 18.793], [9.002, 3.904, 17.186], [7.482, 7.423, 18.146], [4.781, 0.503, 20.959], [6.15, 0.507, 22.433], [0.947, 5.757, 20.478], [8.918, 2.254, 20.67], [6.15, 7.506, 22.435], [0.669, 9.281, 18.29], [0.946, 9.256, 20.476], [7.556, 5.372, 16.444], [5.245, 9.011, 16.716], [7.447, 5.751, 22.062], [6.197, 9.256, 20.477], [4.942, 7.482, 18.841], [4.95, 4.148, 18.875], [8.592, 4.001, 22.484], [4.742, 9.913, 14.997], [2.778, 3.717, 15.456], [3.528, 0.589, 17.728], [0.773, 10.41, 16.05], [7.447, 0.247, 18.043], [5.791, 2.577, 13.954], [8.44, 8.833, 14.097], [0.879, 8.554, 11.281], [3.286, 8.192, 15.071], [3.829, 2.87, 13.265], [5.504, 6.975, 13.848], [10.12, 5.585, 16.672], [7.569, 5.406, 11.9], [6.186, 6.08, 15.305], [6.626, 6.837, 12.385], [1.673, 8.451, 12.934], [3.562, 7.574, 17.179], [3.623, 7.386, 13.039], [6.082, 5.11, 9.021], [3.098, 5.585, 13.578], [5.846, 0.932, 14.579]]}, "run_times": ["melt and quench of 2 cells with the learned potential PET-MAD, 64 runs (164 atoms): 2,055 to 5,384 s each on 4 vCPUs (AMD EPYC, Intel Xeon).", "r²SCAN relaxation, 128 runs (164 atoms): 103 to 858 s each on 16 vCPUs (AMD EPYC, Intel Xeon).", "HSE06 single point, 4 runs (164 atoms): 388 to 704 s each on 16 vCPUs (AMD EPYC, Intel Xeon)."]}